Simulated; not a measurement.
{"property": "hyperfine couplings of a paramagnetic defect, as ESR and ENDOR would see them", "host": "rock-salt MgO", "formula": "MgO", "defect": "Sc on a site of Mg next to an interstitial H", "symbol": "Sc_Mg–H_i", "charge": 1, "spin_S": "1/2", "method": "Every coupling is calculated by DFT, and not measured, in the plane-wave PAW program VASP 6.6.1 (a patched build), with the tensors as in Szász, Hornos, Marsman and Gali (Phys. Rev. B 88, 075202). Each is under its method's name: the screened hybrid HSE06; DD-PBE0, an unscreened hybrid with a share of 1/ε∞ = 0.333 of exact exchange (with ε∞ from r²SCAN in our DFT code); the meta-GGA r²SCAN; or the GGA PBEsol. With less exact exchange a trapped carrier tends to spread further. The cell has 160 sites, on r²SCAN's lattice from our DFT code, with the Γ point alone, a cutoff of 405 eV and the PAW files H, Mg_pv, O and Sc_sv. The starting structure and the spin came from an earlier search over sites, shapes and spins, in r²SCAN and HSE06 in our DFT code. HSE06 relaxed it at that spin, aiming at forces under 0.05 eV/Å. Each method was then made self-consistent at that one structure and spin, from HSE06's orbitals. The contact term includes VASP's perturbative term for the core's polarisation at O and Sc, which VASP finds with a GGA's potential in every method. It leaves out the frozen core's polarisation at Mg. The calculation is scalar-relativistic, with no spin–orbit coupling, and so has no g shift and no orbital term. It has no vibrations either. Nuclear spins, moments and abundances are from EasySpin's table, after Stone (IAEA INDC(NDS)-0658 and 0650).", "lab_check": "For nuclei other than transition-metal guests' own, the method passed its check against 73 measured couplings of 45 centres: HSE06's median error in a coupling's size was 7%, with 65 within 30%. DD-PBE0's was 7%, r²SCAN's 10% and PBEsol's 19%. HSE06's median error in 16 measured quadrupole couplings' sizes was 8%, and 58 of 71 centres had the point group of their source's model. Signs weren't checked, and many of the measured values were read from abstracts or from others' tables. Another 8 measured centres have no finished calculation.", "known_error": "In tests in HSE06 on a few centres, the largest coupling of the atom with the most spin changed by up to 7% in a cell twice as large (5 centres, in SiC, AlN, Si₃N₄ and HfO₂), by up to 3% with a higher cutoff and finer grids (9 centres), and by under 1% when relaxed further (10). In the first two of those tests, weaker couplings changed by up to 11% and 6%. All of those were at the Γ point. For five more centres in smaller cells of InGaZnO₄, In₂O₃ and ZnO, three of them at a mean-value point, the higher cutoff and finer grids changed none by over 4%. In narrower gaps the spin reaches further, and the errors are larger: for Se⁺ in Si, in PBEsol, 512 sites on a mesh changed the nearest Si's coupling by about 20%, and a weaker one by over a factor of two. Each PAW file was tested on a few small radicals or free ions, against all-electron X2C in PySCF in the same functional, with the coupling's operator by our own code. Each isotope below has VASP's error in a for the worst test with s-like spin, and for the worst with pure p or d spin, whose a comes from polarisation alone, where there was such a test. Those errors are percentages of the all-electron HSE06 value, and a positive one lies on the side away from zero. With p or d spin, much of r²SCAN's and PBEsol's difference from HSE06 in a is this error in the core's treatment, so b and the atoms' spins compare the functionals more fairly. The field gradients weren't tested in that way. Quadrupole couplings of B, Zn, Ga, Ge and In may be somewhat off. Searching 61 defects again, with three times the random moves, found a lower state at 7 of their 183 stable charges (4%).", "definitions": "Couplings are for H = S·A·I, with the state's whole spin S, and include the sign of the isotope's magnetic moment. The isotropic part a is the contact term. The axial part b is half of the dipolar principal value of largest size, so an axial tensor has a + 2b along its axis and a − b across it. At g = 2, 28.0 MHz splits a line by 1 mT. Vzz is the electric field gradient's principal value of largest size, and η is |Vxx − Vyy|/|Vzz|. In the methods other than HSE06, b and Vzz are from the principal values whose axes lie nearest to HSE06's. An atom's spin is the net spin, in electrons, of all the space that is nearer to it than to any other atom, so a vacancy's is shared among its neighbours. The parts by angular momentum are those within its PAW sphere, which misses much of a diffuse orbital and can take in some of a neighbour's. Places are in Å from the defect's middle. They and the axes are in the Cartesian frame of the primitive cell below. A small v is a vacancy.", "notes": ["In the search this charge was never the lowest, at any Fermi level in the gap, so it would be seen only out of equilibrium, as after light or irradiation."], "structure_in_HSE06": {"in_words": "One H lies between the sites, with 4 O at 1.74 to 1.98 Å, 3 Mg at 1.88 Å and 1 Sc at 1.93 Å. One Sc lies on a 6-fold site of Mg, with 1 H at 1.93 Å and 6 O at 2.11 to 2.13 Å. Those two atoms are 1.93 Å apart.", "atoms_as_element_x_y_z_spin": ["H -0.56 0.56 -0.56 0.46", "Sc 0.56 -0.56 0.56 0.04", "O -1.56 1.56 -1.56 0.17", "Mg -1.59 -0.63 -1.59 0.00", "Mg -1.59 1.59 0.63 0.00", "Mg 0.63 1.59 -1.59 0.00", "O -1.57 -0.64 0.64 0.10", "O 0.65 1.57 0.65 0.10", "O 0.65 -0.64 -1.57 0.10", "O 2.67 -0.57 0.58 0.00", "O 0.57 -2.67 0.58 0.00", "O 0.57 -0.57 2.67 0.00"]}, "spin_on_all_atoms_by_element": {"HSE06": {"H": 0.46, "Mg": 0.02, "O": 0.48, "Sc": 0.04}, "DD-PBE0": {"H": 0.47, "Mg": 0.01, "O": 0.47, "Sc": 0.04}, "r²SCAN": {"H": 0.44, "Mg": 0.02, "O": 0.49, "Sc": 0.05}, "PBEsol": {"H": 0.4, "Mg": 0.03, "O": 0.49, "Sc": 0.07}}, "isotopes": {"¹H": {"I": "1/2", "γ/2π_MHz/T": 42.577, "natural_abundance_percent": 99.9885, "tests_on_radicals": {"with s-like spin": {"all_electron_a_in_HSE06_MHz": 1440, "VASP's_error_percent": {"HSE06": 0, "r²SCAN": 1, "PBEsol": 0}}}}, "⁴⁵Sc": {"I": "7/2", "γ/2π_MHz/T": 10.359, "Q_barn": -0.22, "natural_abundance_percent": 100.0, "tests_on_radicals": {"with pure d spin": {"all_electron_a_in_HSE06_MHz": -230, "VASP's_error_percent": {"HSE06": 3, "r²SCAN": -24, "PBEsol": 4}}, "with s-like spin": {"all_electron_a_in_HSE06_MHz": 1569, "VASP's_error_percent": {"HSE06": -4, "r²SCAN": 1, "PBEsol": -4}}, "VASP's_error_in_b_in_HSE06_percent": 13}}, "¹⁷O": {"I": "5/2", "γ/2π_MHz/T": -5.774, "Q_barn": -0.0256, "natural_abundance_percent": 0.038, "tests_on_radicals": {"with s-like spin": {"all_electron_a_in_HSE06_MHz": -275, "VASP's_error_percent": {"HSE06": 3, "r²SCAN": 15, "PBEsol": 6}}, "with pure p spin": {"all_electron_a_in_HSE06_MHz": -58.8, "VASP's_error_percent": {"HSE06": 5, "r²SCAN": 69, "PBEsol": 19}}, "VASP's_error_in_b_in_HSE06_percent": 2}}, "²⁵Mg": {"I": "5/2", "γ/2π_MHz/T": -2.608, "Q_barn": 0.199, "natural_abundance_percent": 10.0, "tests_on_radicals": {"with s-like spin": {"all_electron_a_in_HSE06_MHz": -177, "VASP's_error_percent": {"HSE06": 0, "r²SCAN": -6, "PBEsol": 0}}, "VASP's_error_in_b_in_HSE06_percent": 1}}}, "about_the_shells": "No symmetry was imposed on the runs. The approximate point group has those of the crystal's operations that keep the nearby atoms within 0.07 Å (0.2 Å in a flexible network, if its bonds match), and the main spins and their couplings within 15%, in HSE06 or on a mesh if one was run. Spins and tensors are averaged over it, since the supercell and its k-point often have less symmetry than the defect. Where they split like nuclei by more than that, the group found is too low. A shell is the nuclei of one element that lie about as far from the defect's middle and whose principal values match within about 5% of the largest, by symmetry or by chance. Its values are their mean, and its place, neighbours and axis are those of one of them. Only the defect's own atoms, those with the most spin and the most strongly coupled are given, and none that lies nearly as close to the defect's image in the next cell. The values are for one frozen structure, whose spin can be gathered on fewer atoms than ESR finds. A real centre that hops or tunnels between like distortions shows their average, and one on another of the host's sites may differ.", "approximate_point_group": "C3v", "shells": [{"nucleus": "¹H", "count": 1, "role": "the defect's own and the one with the most spin in HSE06", "place_Å": "-0.56 0.56 -0.56", "neighbours": "4 O at 1.74 to 1.98 Å, 3 Mg at 1.88 Å and 1 Sc at 1.93 Å", "spin_on_each_atom": {"HSE06": 0.458, "DD-PBE0": 0.474, "r²SCAN": 0.441, "PBEsol": 0.404}, "spin_in_its_sphere_in_HSE06": {"s": 0.273, "p": 0.002}, "isotropic_a_MHz": {"HSE06": 1069, "DD-PBE0": 1111, "r²SCAN": 1063, "PBEsol": 902}, "axial_b_MHz": {"HSE06": 2.34, "DD-PBE0": 2.04, "r²SCAN": 2.6, "PBEsol": 3.28}, "principal_values_in_HSE06_MHz": [1073, 1066, 1066]}, {"nucleus": "⁴⁵Sc", "count": 1, "role": "the defect's own", "place_Å": "0.56 -0.56 0.56", "from_the_nearest_atom_with_the_most_spin_Å": 1.93, "neighbours": "1 H at 1.93 Å and 6 O at 2.11 to 2.13 Å", "spin_on_each_atom": {"HSE06": 0.044, "DD-PBE0": 0.039, "r²SCAN": 0.05, "PBEsol": 0.066}, "spin_in_its_sphere_in_HSE06": {"p": 0.004, "d": 0.063}, "isotropic_a_MHz": {"HSE06": -11.1, "DD-PBE0": -10.8, "r²SCAN": -7.53, "PBEsol": -10.5}, "core's_part_of_a_in_HSE06_MHz": -9.15, "axial_b_MHz": {"HSE06": 7.63, "DD-PBE0": 7.61, "r²SCAN": 7.96, "PBEsol": 8.29}, "principal_values_in_HSE06_MHz": [-18.7, -18.7, 4.15], "axis_of_b_in_HSE06": "0.58 -0.58 0.58", "quadrupole_coupling_eQVzz/h_MHz": {"HSE06": 4.07, "DD-PBE0": 3.73, "r²SCAN": 4.9, "PBEsol": 5.24}, "η_in_HSE06": 0.0}, {"nucleus": "¹⁷O", "count": 1, "place_Å": "-1.56 1.56 -1.56", "from_the_nearest_atom_with_the_most_spin_Å": 1.74, "neighbours": "1 H at 1.74 Å and 6 Mg at 2.09 to 2.19 Å", "spin_on_each_atom": {"HSE06": 0.166, "DD-PBE0": 0.168, "r²SCAN": 0.167, "PBEsol": 0.154}, "spin_in_its_sphere_in_HSE06": {"s": 0.013, "p": 0.137}, "isotropic_a_MHz": {"HSE06": -108, "DD-PBE0": -114, "r²SCAN": -112, "PBEsol": -91.6}, "core's_part_of_a_in_HSE06_MHz": 22.0, "axial_b_MHz": {"HSE06": -27.5, "DD-PBE0": -28.0, "r²SCAN": -27.8, "PBEsol": -24.4}, "principal_values_in_HSE06_MHz": [-163, -80.4, -80.4], "axis_of_b_in_HSE06": "-0.58 0.58 -0.58", "quadrupole_coupling_eQVzz/h_MHz": {"HSE06": -1.76, "DD-PBE0": -1.71, "r²SCAN": -1.9, "PBEsol": -1.76}, "η_in_HSE06": 0.0}, {"nucleus": "¹⁷O", "count": 3, "place_Å": "0.65 1.57 0.65", "from_the_nearest_atom_with_the_most_spin_Å": 1.98, "neighbours": "1 H at 1.98 Å, 5 Mg at 2.08 to 2.23 Å and 1 Sc at 2.13 Å", "spin_on_each_atom": {"HSE06": 0.097, "DD-PBE0": 0.095, "r²SCAN": 0.098, "PBEsol": 0.1}, "spin_in_its_sphere_in_HSE06": {"s": 0.007, "p": 0.081}, "isotropic_a_MHz": {"HSE06": -56.0, "DD-PBE0": -59.0, "r²SCAN": -59.4, "PBEsol": -47.6}, "core's_part_of_a_in_HSE06_MHz": 13.3, "axial_b_MHz": {"HSE06": -16.7, "DD-PBE0": -16.6, "r²SCAN": -16.9, "PBEsol": -16.4}, "principal_values_in_HSE06_MHz": [-89.4, -39.4, -39.2], "axis_of_b_in_HSE06": "0.64 0.41 0.64", "quadrupole_coupling_eQVzz/h_MHz": {"HSE06": 0.43, "DD-PBE0": 0.4, "r²SCAN": 0.45, "PBEsol": 0.53}, "η_in_HSE06": 0.04}, {"nucleus": "²⁵Mg", "count": 3, "place_Å": "-1.59 1.59 0.63", "from_the_nearest_atom_with_the_most_spin_Å": 1.88, "neighbours": "1 H at 1.88 Å and 6 O at 2.04 to 2.24 Å", "spin_on_each_atom": {"HSE06": -0.002, "DD-PBE0": -0.003, "r²SCAN": -0.002, "PBEsol": 0.0}, "spin_in_its_sphere_in_HSE06": {"s": -0.001, "d": 0.001}, "isotropic_a_MHz": {"HSE06": 2.51, "DD-PBE0": 2.75, "r²SCAN": 2.07, "PBEsol": 1.23}, "axial_b_MHz": {"HSE06": -0.51, "DD-PBE0": -0.53, "r²SCAN": -0.47, "PBEsol": -0.46}, "principal_values_in_HSE06_MHz": [3.04, 3.01, 1.48], "axis_of_b_in_HSE06": "0.59 -0.59 -0.54", "quadrupole_coupling_eQVzz/h_MHz": {"HSE06": 0.59, "DD-PBE0": 0.67, "r²SCAN": 0.52, "PBEsol": 0.48}}, {"nucleus": "²⁵Mg", "count": 6, "place_Å": "-1.56 -0.59 2.73", "from_the_nearest_atom_with_the_most_spin_Å": 3.62, "neighbours": "6 O at 2.06 to 2.14 Å", "spin_on_each_atom": {"HSE06": 0.002, "DD-PBE0": 0.002, "r²SCAN": 0.002, "PBEsol": 0.003}, "isotropic_a_MHz": {"HSE06": -0.73, "DD-PBE0": -0.62, "r²SCAN": -0.81, "PBEsol": -1.22}, "axial_b_MHz": {"HSE06": -0.14, "DD-PBE0": -0.14, "r²SCAN": -0.15, "PBEsol": -0.15}, "principal_values_in_HSE06_MHz": [-1.02, -0.61, -0.56], "axis_of_b_in_HSE06": "-0.09 0.01 1.00", "quadrupole_coupling_eQVzz/h_MHz": {"HSE06": -1.91, "DD-PBE0": -1.92, "r²SCAN": -1.95, "PBEsol": -1.72}, "η_in_HSE06": 0.35}, {"nucleus": "²⁵Mg", "count": 3, "place_Å": "-3.65 1.53 -1.53", "from_the_nearest_atom_with_the_most_spin_Å": 3.38, "neighbours": "6 O at 2.08 to 2.11 Å", "spin_on_each_atom": {"HSE06": 0.003, "DD-PBE0": 0.002, "r²SCAN": 0.003, "PBEsol": 0.003}, "isotropic_a_MHz": {"HSE06": -0.62, "DD-PBE0": -0.51, "r²SCAN": -0.67, "PBEsol": -1.06}, "axial_b_MHz": {"HSE06": -0.2, "DD-PBE0": -0.2, "r²SCAN": -0.2, "PBEsol": -0.19}, "principal_values_in_HSE06_MHz": [-1.02, -0.47, -0.38], "axis_of_b_in_HSE06": "1.00 0.06 -0.06", "quadrupole_coupling_eQVzz/h_MHz": {"HSE06": -0.99, "DD-PBE0": -1.0, "r²SCAN": -1.01, "PBEsol": -0.86}, "η_in_HSE06": 0.12}], "agreement_between_methods": {"about": "Each is against HSE06. The overlap is 1 − Σ|s − s′|/Σ(|s| + |s′|) over all atoms, and is 1 where their spins are the same. The counts and the mean are over the shells above that have a principal value of 5 MHz or more in HSE06, and the mean is of the changes' sizes, in the principal value whose axis lies nearest to that of HSE06's largest.", "DD-PBE0": {"overlap_of_the_atoms'_spins": 0.98, "shells_with_the_same_sign_of_a": "4 of 4", "same_strongest_shell": true, "mean_change_in_the_largest_principal_value_percent": 3}, "r²SCAN": {"overlap_of_the_atoms'_spins": 0.98, "shells_with_the_same_sign_of_a": "4 of 4", "same_strongest_shell": true, "mean_change_in_the_largest_principal_value_percent": 6}, "PBEsol": {"overlap_of_the_atoms'_spins": 0.93, "shells_with_the_same_sign_of_a": "4 of 4", "same_strongest_shell": true, "mean_change_in_the_largest_principal_value_percent": 10}}, "host_crystal": {"space_group": "Fm-3m", "primitive_cell_Å": ["2.1019 -2.1019 0.0000", "-2.1019 0.0000 -2.1019", "2.1019 2.1019 0.0000"], "supercell_matrix": [[1, 4, 5], [-1, -2, 3], [3, -2, -1]], "nearest_image_Å": 12.6}, "run_times": ["a rough start in PBEsol or PBEsol+U, an HSE06 relaxation, and the couplings in HSE06 and then in the three other methods, in VASP (161 atoms): 4,468 s on 16 vCPUs (AMD EPYC)."]}